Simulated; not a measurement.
{"formula": "Sr3CaIr", "space_group": "C2/c", "property": "electric field gradients and quadrupole couplings", "method": {"name": "r²SCAN+rVV10", "program": "dft", "known_error": "These runs use's own PAW data, which differ from the ground state's."}, "notes": ["The gradients are for atoms at rest. Vzz is the tensor's principal value of largest size. A coupling is the size of eQVzz/h, for the isotope's tabulated quadrupole moment Q (Stone, IAEA, INDC(NDS)-0833, 2021). A site's number counts its element's sites in the structure's order.", "Spin–orbit coupling is left out, which can move the gradients at and beside Ir. In our tests it moved some heavy elements' by next to nothing, and Bi's in Bi₂Se₃ by over half."], "caution": "Some of these results are doubtful; see the notes after them.", "structure": {"cell": {"a": 13.717, "b": 8.921, "c": 13.703, "beta": 98.64}, "sites": [["Sr", "8f", 0.1118, 0.235, 0.1373], ["Sr", "8f", 0.1204, 0.4555, 0.8742], ["Sr", "8f", 0.1374, 0.2451, 0.6125], ["Ca", "8f", 0.131, 0.0486, 0.8756], ["Ir", "4c", 0.25, 0.25, 0], ["Ir", "4e", 0, 0.7716, 0.25]], "relaxed_in": "r²SCAN+rVV10", "starting_structure": "a calculated one from the Alexandria database"}, "values": {"sites": {"Sr1": {"Vzz_1e21_V_per_m2": -2.8, "asymmetry": 0.19, "isotope": "87Sr", "quadrupole_coupling_size_MHz": 20.6, "highest_NQR_line_MHz": 3.43}, "Sr2": {"Vzz_1e21_V_per_m2": -3.76, "asymmetry": 0.9, "isotope": "87Sr", "quadrupole_coupling_size_MHz": 27.7, "highest_NQR_line_MHz": 4.3}, "Sr3": {"Vzz_1e21_V_per_m2": -2.66, "asymmetry": 0.32, "isotope": "87Sr", "quadrupole_coupling_size_MHz": 19.6, "highest_NQR_line_MHz": 3.24}, "Ca": {"Vzz_1e21_V_per_m2": -2.41, "asymmetry": 0.73, "isotope": "43Ca", "quadrupole_coupling_size_MHz": 2.38, "highest_NQR_line_MHz": 0.481}, "Ir1": {"Vzz_1e21_V_per_m2": -7.78, "asymmetry": 0.1, "Vzz_axis": "at 43° to its shortest bond (to Ca)", "isotope": "191Ir", "quadrupole_coupling_size_MHz": 153, "highest_NQR_line_MHz": 76.8}, "Ir2": {"Vzz_1e21_V_per_m2": -7.65, "asymmetry": 0.25, "Vzz_axis": "along b", "isotope": "191Ir", "quadrupole_coupling_size_MHz": 151, "highest_NQR_line_MHz": 76.2}}}, "ground_state": {"method": "r²SCAN+rVV10", "program": "dft", "energy_above_hull_meV_per_atom": 67, "magnetic_order": null}, "notes_on_the_results": {"notes": ["At Ir1, a coarser mesh of k-points changes the gradient by 5%.", "By Löwdin's projections in the DFT code, Ir1's d orbitals hold 8.39 electrons, and dxy + dx²−y² − (dxz + dyz)/2 − dz² is −0.01, with z along the axis of Vzz; Ir2's d orbitals hold 8.40 electrons, and dxy + dx²−y² − (dxz + dyz)/2 − dz² is −0.01, with z along the axis of Vzz. These counts move charge from anions to cations, so they compare only between sites with like neighbours, and to about 0.03 electron. A positive imbalance makes Vzz more positive, but uneven p orbitals, which aren't counted, often outweigh it.", "The gradient at Ir1 and Ir2 is less sure than the known error says.", "At Sr1, Sr2, Sr3 and Ca, a coarser mesh of k-points may change the gradient by up to a quarter, or by 0.04 × 10²¹ V/m² where it is small.", "Where the asymmetry is near 1, Vzz's sign and axis say little."]}, "run_times": {"this_property": ["r²SCAN+rVV10 single point with electric field gradients (20 atoms, 256 k-points): 64 s on 16 vCPUs (Intel Xeon).", "r²SCAN+rVV10 single point with electric field gradients on a coarser k-mesh as a check (20 atoms, 108 k-points): 5.2 min on 4 vCPUs (Intel Xeon).", "r²SCAN+rVV10 single point (20 atoms, 108 k-points): 53 s on 16 vCPUs (Intel Xeon).", "Together these used 52 vCPU-minutes."]}}